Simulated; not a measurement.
{"formula": "C8H5N4NaO4", "space_group": "P-1", "property": "spin–orbit splittings at the band edges", "method": {"name": "r²SCAN with spin–orbit coupling", "program": "dft", "known_error": "In our tests on 11 semiconductors with no atom heavier than tellurium, r²SCAN's split-off energies were typically 5% under the measured ones (in Carrier and Wei, arXiv:cond-mat/0403409), while its gaps are usually too narrow, and its spin splittings have had only one test against measurement (Sakano et al., arXiv:1205.3005)."}, "notes": ["The bands, and so the gap, were made self-consistent with spin–orbit coupling, with no atom moved.", "The crystal has an inversion, which with time reversal keeps every level twofold, so no band's spins are split.", "Coordinates of k are in the reciprocal axes of the conventional cell.", "The remaining notes are on the crystal's structure and ground state.", "The gap in r²SCAN+rVV10 is typically 20 to 30% too narrow, by our tests."], "caution": "The crystal's structure or ground state is in some doubt; see the notes after the results.", "structure": {"cell": {"a": 3.554, "b": 10.098, "c": 14.516, "alpha": 71.74, "beta": 96.14, "gamma": 88.71}, "sites": [["Na", "1a", 0, 0, 0], ["Na", "1b", 0, 0, 0.5], ["C", "2i", 0.0672, 0.273, 0.2834], ["C", "2i", -0.0442, 0.4638, 0.7737], ["C", "2i", 0.1323, 0.4042, 0.2196], ["C", "2i", 0.1358, 0.6412, 0.1329], ["C", "2i", 0.1075, 0.4224, 0.7021], ["C", "2i", 0.2844, 0.4224, 0.1283], ["C", "2i", 0.1929, 0.2808, 0.7129], ["C", "2i", 0.2019, 0.5213, 0.6161], ["O", "2i", 0.0825, 0.7672, 0.1076], ["O", "2i", 0.394, 0.3337, 0.0935], ["O", "2i", 0.5123, 0.1198, 0.5456], ["O", "2i", 0.5295, 0.0511, 0.0966], ["N", "2i", 0.0029, 0.1646, 0.3346], ["N", "2i", 0.2861, 0.5655, 0.0806], ["N", "2i", 0.2796, 0.1668, 0.7192], ["N", "2i", 0.2878, 0.6025, 0.5468], ["H", "2i", 0.3849, 0.6086, 0.014], ["H", "2i", 0.4871, 0.1398, 0.1078], ["H", "2i", 0.5005, 0.105, 0.6144], ["H", "2i", 0.5463, 0.2192, 0.5182], ["H", "2i", 0.5793, 0.9834, 0.1618]], "relaxed_in": "r²SCAN+rVV10", "starting_structure": "a calculated one from the Materials Cloud three-dimensional crystals database, as copied in the data set Massive Atomic Diversity"}, "values": {"r²SCAN_gap_without_the_coupling_eV": 1.79, "r²SCAN_gap_with_the_coupling_eV": 1.79, "valence_top_at": "zone-boundary point k = (0, 0.5, 0)", "conduction_bottom_at": "zone-boundary point k = (0, 0.5, 0.5)", "valence_spin_splitting_meV": 0, "valence_spin_splitting_coefficient_α_eV_Å": 0, "conduction_spin_splitting_meV": 0, "conduction_spin_splitting_coefficient_α_eV_Å": 0}, "ground_state": {"method": "r²SCAN+rVV10", "program": "dft", "energy_above_hull_meV_per_atom": 246, "magnetic_order": "none"}, "notes_on_the_results": {"notes": ["Without the coupling, neither edge is a threefold level that lies clear of the other bands, so no split-off energy is given.", "The remaining notes are on the crystal's structure and ground state.", "The crystal's relaxation moved far from the starting structure."]}, "run_times": {"this_property": ["r²SCAN single point, 2 runs (44 atoms): 8 s (24 k-points) and 21 s (108 k-points) on 16 vCPUs (AMD EPYC).", "r²SCAN single point with band energies, 2 runs (44 atoms, 24 k-points): 12 s (bands at 68 k-points) and 15 s (bands at 92 k-points) on 16 vCPUs (AMD EPYC).", "r²SCAN+SOC single point with band energies (44 atoms, 24 k-points, with a search for the band edges over many further k-points): 29 s on 16 vCPUs (AMD EPYC).", "Together these used 23 vCPU-minutes."]}}